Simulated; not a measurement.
{"formula": "AlN", "space_group": "F-43m", "property": "shifts of the vibrations at Γ with pressure", "method": {"name": "harmonic modes at Γ, from force constants by perturbation theory in r²SCAN, in cells with 2% less and more volume, with the shape and atoms relaxed", "program": "The DFT code, with our own scripts for the modes and their slopes", "known_error": "In our tests on 14 insulators without moments, half of 62 measured slopes, all under 10 cm⁻¹ per GPa, were met within 0.4, and nine in ten within 1.1."}, "notes": ["A Grüneisen parameter is −d ln ν/d ln V, and a slope is that times the frequency over the bulk modulus, both at zero pressure and 0 K.", "Polar modes are taken at their transverse frequencies.", "In our tests, two codes' Grüneisen parameters differed by up to 0.15 for lines above 170 cm⁻¹, and mostly by up to 0.4 for those from 90 to 150, and none under 90 was compared.", "The remaining notes are on the crystal's structure and ground state.", "The gap in r²SCAN is typically 20 to 30% too narrow, by our tests."], "caution": "The crystal's structure or ground state is in some doubt; see the notes after the results.", "values": {"highest_mode_slope_cm-1_per_GPa": 4.5, "highest_mode_gruneisen_parameter": 1.43, "least_gruneisen_parameter_of_modes_from_50_cm-1": 1.43, "modes": [{"frequency_cm-1": 664, "symmetry": "T2", "allowed_in": "Raman and infrared", "gruneisen_parameter": 1.43, "slope_cm-1_per_GPa": 4.5, "kinetic_energy_and_motion": "N 66%, Al 34%"}], "bulk_modulus_GPa": 211}, "measured": ["Measured on AlN (P63mc): bulk modulus 205 GPa.", "Measured on AlN (P63mc): bulk modulus 201 GPa.", "Measured on AlN (wurtzite, P63mc): bulk modulus 220 GPa."], "structure": {"cell": {"a": 4.37}, "sites": [["Al", "4a", 0, 0, 0], ["N", "4c", 0.25, 0.25, 0.25]], "relaxed_in": "r²SCAN", "starting_structure": "a calculated one from the Materials Cloud three-dimensional crystals database, as copied in the data set Massive Atomic Diversity"}, "ground_state": {"method": "r²SCAN", "program": "dft", "energy_above_hull_meV_per_atom": 24, "magnetic_order": "none"}, "notes_on_the_results": {"notes": ["A separate calculation of its harmonic spectrum, by frozen waves, found no imaginary mode at its own wavevectors.", "The remaining notes are on the crystal's structure and ground state.", "The crystal lies 24 meV per atom above another structure of this formula, a measured one (COD 9008860) in space group P6_3mc."]}, "run_times": {"this_property": ["r²SCAN relaxation in a fixed cell, 3 runs (2 atoms, 12×12×12 k-mesh, 1 step): 6 s each on 4 vCPUs (AMD EPYC), summing to 18 s.", "r²SCAN DFPT Γ-point phonons with their ground state, 3 runs (2 atoms, 432 k-points): 6 to 7 s each on 4 vCPUs (AMD EPYC), summing to 19 s.", "Together these used 2.5 vCPU-minutes."]}}